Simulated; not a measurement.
{"material": "amorphous Sc₀.₈Nd₀.₂O₁.₂₉N₀.₁₄ on 4H-SiC", "family": "amorphous insulators on GaN and silicon carbide", "design": {"channel": "4H-SiC", "host": "Sc", "guest": "Nd", "share": 0.2, "nitrogen": 0.1}, "what": "one periodic stack of amorphous Sc₀.₈Nd₀.₂O₁.₂₉N₀.₁₄ and 4H-SiC(0001), with two interfaces", "formula": "Nd8Sc33C120H24N7O63Si120", "method": "Quenched from the melt with the learned potential PET-MAD, and partly relaxed in r²SCAN (our DFT code) with the channel's inner planes held. The barriers use this stack's line-up, HSE06 edges for the channel, and dielectric-dependent PBE0 edges for the vibrating glass. The channel is two mirrored halves, whose backs are capped with hydrogen and face each other across a gap.", "check_against_measurements": {"summary": "Barriers for holes were compared with 18 photoemission values from three groups, mostly of simple oxides on GaN. A change of insulator within one group's values was 0.63 eV off, against 1.03 eV for predicting no change, but among the metal oxides alone it was hardly better than predicting no change. Barriers for electrons failed the same check (1.6 eV off, no better than no change), and oxynitrides, the interface's own dipole and the other properties are unchecked.", "properties": {"barrier for holes": {"bar": "missed, with an error in a change of 0.63 eV, where 0.5 was allowed and predicting no change gives 1.03", "least_change_taken_as_resolved": "0.65 eV"}}, "failed": {"barrier for electrons": "an error in a change of 1.63 eV, against a bar of 0.50 and 1.60 for predicting no change"}}, "known_limit": "Against 12 measured cases on GaN and SiC, ten of this method's conduction edges were within about 0.8 eV, as often high as low. MgO's was about 3 eV too low, and that of an oxide of Al and Ti 1.5 eV too high. So a change in the barrier for electrons between insulators was no better than predicting none. Where our DFT code holds a lanthanide's 4f shell in the core, it uses pslibrary's PAW files with an added f projector. That projector was set by agreement with VASP, so a repeat in VASP isn't wholly independent.", "caveats": ["The learned potential treated Nd as La. DFT has Nd with its 4f shell in the core, so the edges leave out any 4f levels.", "By our own rule, a cell is partly crystallised if its cations' strongest Bragg peak is over half a perfect crystal's. Glassy ones have 0.15 to 0.4 of it, and some lie between.", "The hybrid's gaps of these glasses can miss those of real films by about 2 eV either way. Silica's is 9.9 eV against a measured 8.9 (Afanas'ev and Stesmans, 2000), and MgO's barriers on GaN are 2.3 eV for holes and 0.1 for electrons, against a measured 1.2 and 2.8 (Supardan and colleagues, 2019)."], "quench_ps": 13.8, "partly_crystallised": false, "strongest_bragg_peak_of_the_cations": 0.248, "barriers_ev": {"electrons": 1.643, "holes": 0.005}, "r2scan_gap_at_one_k_point_ev": 0.716, "largest_force_left_ev_angstrom": 0.214, "structure_from_learned_potential": {"lattice_angstrom": [[9.228, 5.328, 0.0], [-9.228, 5.328, 0.0], [0.0, 0.0, 45.972]], "sites_fractional": [["Si", 0.9929, 0.5009, 0.5969], ["Si", 0.165, 0.8364, 0.5888], ["Si", 0.9974, 0.0076, 0.5974], ["Si", 0.1623, 0.3381, 0.5976], ["Si", 0.3338, 0.6703, 0.5967], ["Si", 0.3301, 0.1691, 0.5992], ["Si", 0.4961, 0.5043, 0.5968], ["Si", 0.6633, 0.838, 0.595], ["Si", 0.4989, 0.0005, 0.5959], ["Si", 0.6602, 0.3343, 0.5957], ["Si", 0.8283, 0.6686, 0.5952], ["Si", 0.832, 0.1748, 0.596], ["C", 0.1636, 0.6675, 0.5835], ["C", 0.3325, 0.004, 0.583], ["C", 0.1655, 0.171, 0.5841], ["C", 0.3293, 0.5023, 0.5828], ["C", 0.4967, 0.835, 0.5817], ["C", 0.4942, 0.3347, 0.5834], ["C", 0.6638, 0.6703, 0.5821], ["C", 0.8315, 0.005, 0.5826], ["C", 0.6629, 0.1688, 0.5823], ["C", 0.8292, 0.502, 0.5823], ["C", 0.9978, 0.8381, 0.5833], ["C", 0.9988, 0.3389, 0.5825], ["Si", 0.1662, 0.6659, 0.5409], ["Si", 0.3338, 0.0016, 0.5409], ["Si", 0.1669, 0.1682, 0.5422], ["Si", 0.3327, 0.5, 0.5417], ["Si", 0.4997, 0.8334, 0.541], ["Si", 0.4984, 0.3336, 0.5419], ["Si", 0.6656, 0.6667, 0.5412], ["Si", 0.8333, 0.0013, 0.5415], ["Si", 0.6663, 0.1669, 0.5413], ["Si", 0.8321, 0.4995, 0.5413], ["Si", 0.9992, 0.8344, 0.5408], ["Si", 0.9999, 0.3342, 0.5415], ["C", 0.1667, 0.5, 0.5278], ["C", 0.3333, 0.8333, 0.5278], ["C", 0.1667, 1.0, 0.5278], ["C", 0.3333, 0.3333, 0.5278], ["C", 0.5, 0.6667, 0.5278], ["C", 0.5, 0.1667, 0.5278], ["C", 0.6667, 0.5, 0.5278], ["C", 0.8333, 0.8333, 0.5278], ["C", 0.6667, 1.0, 0.5278], ["C", 0.8333, 0.3333, 0.5278], ["C", 0.0, 0.6667, 0.5278], ["C", 0.0, 0.1667, 0.5278], ["Si", 0.1667, 0.5, 0.4866], ["Si", 0.3333, 0.8333, 0.4866], ["Si", 0.1667, 1.0, 0.4866], ["Si", 0.3333, 0.3333, 0.4866], ["Si", 0.5, 0.6667, 0.4866], ["Si", 0.5, 0.1667, 0.4866], ["Si", 0.6667, 0.5, 0.4866], ["Si", 0.8333, 0.8333, 0.4866], ["Si", 0.6667, 1.0, 0.4866], ["Si", 0.8333, 0.3333, 0.4866], ["Si", 0.0, 0.6667, 0.4866], ["Si", 0.0, 0.1667, 0.4866], ["C", 0.1667, 0.6667, 0.4729], ["C", 0.3333, 0.0, 0.4729], ["C", 0.1667, 0.1667, 0.4729], ["C", 0.3333, 0.5, 0.4729], ["C", 0.5, 0.8333, 0.4729], ["C", 0.5, 0.3333, 0.4729], ["C", 0.6667, 0.6667, 0.4729], ["C", 0.8333, 0.0, 0.4729], ["C", 0.6667, 0.1667, 0.4729], ["C", 0.8333, 0.5, 0.4729], ["C", 0.0, 0.8333, 0.4729], ["C", 0.0, 0.3333, 0.4729], ["Si", 0.1667, 0.6667, 0.4318], ["Si", 0.3333, 0.0, 0.4318], ["Si", 0.1667, 0.1667, 0.4318], ["Si", 0.3333, 0.5, 0.4318], ["Si", 0.5, 0.8333, 0.4318], ["Si", 0.5, 0.3333, 0.4318], ["Si", 0.6667, 0.6667, 0.4318], ["Si", 0.8333, 0.0, 0.4318], ["Si", 0.6667, 0.1667, 0.4318], ["Si", 0.8333, 0.5, 0.4318], ["Si", 0.0, 0.8333, 0.4318], ["Si", 0.0, 0.3333, 0.4318], ["C", 1.0, 0.5, 0.4182], ["C", 0.1667, 0.8333, 0.4182], ["C", 0.0, 0.0, 0.4182], ["C", 0.1667, 0.3333, 0.4182], ["C", 0.3333, 0.6667, 0.4182], ["C", 0.3333, 0.1667, 0.4182], ["C", 0.5, 0.5, 0.4182], ["C", 0.6667, 0.8333, 0.4182], ["C", 0.5, 1.0, 0.4182], ["C", 0.6667, 0.3333, 0.4182], ["C", 0.8333, 0.6667, 0.4182], ["C", 0.8333, 0.1667, 0.4182], ["Si", 1.0, 0.5, 0.377], ["Si", 0.1667, 0.8333, 0.377], ["Si", 0.0, 0.0, 0.377], ["Si", 0.1667, 0.3333, 0.377], ["Si", 0.3333, 0.6667, 0.377], ["Si", 0.3333, 0.1667, 0.377], ["Si", 0.5, 0.5, 0.377], ["Si", 0.6667, 0.8333, 0.377], ["Si", 0.5, 1.0, 0.377], ["Si", 0.6667, 0.3333, 0.377], ["Si", 0.8333, 0.6667, 0.377], ["Si", 0.8333, 0.1667, 0.377], ["C", 0.1667, 0.6667, 0.3633], ["C", 0.3333, 0.0, 0.3633], ["C", 0.1667, 0.1667, 0.3633], ["C", 0.3333, 0.5, 0.3633], ["C", 0.5, 0.8333, 0.3633], ["C", 0.5, 0.3333, 0.3633], ["C", 0.6667, 0.6667, 0.3633], ["C", 0.8333, 0.0, 0.3633], ["C", 0.6667, 0.1667, 0.3633], ["C", 0.8333, 0.5, 0.3633], ["C", 0.0, 0.8333, 0.3633], ["C", 0.0, 0.3333, 0.3633], ["H", 0.1667, 0.6667, 0.34], ["H", 0.3333, 0.0, 0.34], ["H", 0.1667, 0.1667, 0.34], ["H", 0.3333, 0.5, 0.34], ["H", 0.5, 0.8333, 0.34], ["H", 0.5, 0.3333, 0.34], ["H", 0.6667, 0.6667, 0.34], ["H", 0.8333, 0.0, 0.34], ["H", 0.6667, 0.1667, 0.34], ["H", 0.8333, 0.5, 0.34], ["H", 0.0, 0.8333, 0.34], ["H", 0.0, 0.3333, 0.34], ["Si", 0.0035, 0.505, 0.9988], ["Si", 0.1749, 0.8415, 0.9976], ["Si", 0.0042, 0.0024, 0.999], ["Si", 0.1693, 0.3338, 0.9994], ["Si", 0.332, 0.6655, 0.0017], ["Si", 0.335, 0.1716, 0.9982], ["Si", 0.4995, 0.5013, 0.9995], ["Si", 0.6672, 0.8334, 0.9992], ["Si", 0.4987, 0.9986, 0.0015], ["Si", 0.6675, 0.3366, 0.9983], ["Si", 0.8367, 0.6685, 0.9988], ["Si", 0.8349, 0.1678, 0.008], ["C", 0.1671, 0.6697, 0.0136], ["C", 0.3363, 0.0053, 0.0139], ["C", 0.1671, 0.1684, 0.0137], ["C", 0.3327, 0.4992, 0.0145], ["C", 0.5013, 0.8334, 0.0142], ["C", 0.5032, 0.3365, 0.0132], ["C", 0.669, 0.6682, 0.0131], ["C", 0.8343, 0.0005, 0.0134], ["C", 0.6677, 0.1691, 0.0134], ["C", 0.8351, 0.5006, 0.0128], ["C", 0.0032, 0.8353, 0.013], ["C", 0.002, 0.3364, 0.0132], ["Si", 0.1661, 0.6677, 0.0545], ["Si", 0.3334, 0.0005, 0.0546], ["Si", 0.1674, 0.1668, 0.0544], ["Si", 0.3334, 0.4993, 0.0549], ["Si", 0.4998, 0.8331, 0.055], ["Si", 0.5006, 0.3342, 0.0542], ["Si", 0.667, 0.6664, 0.0542], ["Si", 0.8336, 0.999, 0.0554], ["Si", 0.6655, 0.167, 0.0555], ["Si", 0.8335, 0.5007, 0.0541], ["Si", 0.0012, 0.8336, 0.054], ["Si", 0.0013, 0.3349, 0.0554], ["C", 0.1667, 0.5, 0.0683], ["C", 0.3333, 0.8333, 0.0683], ["C", 0.1667, 1.0, 0.0683], ["C", 0.3333, 0.3333, 0.0683], ["C", 0.5, 0.6667, 0.0683], ["C", 0.5, 0.1667, 0.0683], ["C", 0.6667, 0.5, 0.0683], ["C", 0.8333, 0.8333, 0.0683], ["C", 0.6667, 1.0, 0.0683], ["C", 0.8333, 0.3333, 0.0683], ["C", 0.0, 0.6667, 0.0683], ["C", 0.0, 0.1667, 0.0683], ["Si", 0.1667, 0.5, 0.1095], ["Si", 0.3333, 0.8333, 0.1095], ["Si", 0.1667, 1.0, 0.1095], ["Si", 0.3333, 0.3333, 0.1095], ["Si", 0.5, 0.6667, 0.1095], ["Si", 0.5, 0.1667, 0.1095], ["Si", 0.6667, 0.5, 0.1095], ["Si", 0.8333, 0.8333, 0.1095], ["Si", 0.6667, 1.0, 0.1095], ["Si", 0.8333, 0.3333, 0.1095], ["Si", 0.0, 0.6667, 0.1095], ["Si", 0.0, 0.1667, 0.1095], ["C", 0.1667, 0.6667, 0.1233], ["C", 0.3333, 0.0, 0.1233], ["C", 0.1667, 0.1667, 0.1233], ["C", 0.3333, 0.5, 0.1233], ["C", 0.5, 0.8333, 0.1233], ["C", 0.5, 0.3333, 0.1233], ["C", 0.6667, 0.6667, 0.1233], ["C", 0.8333, 0.0, 0.1233], ["C", 0.6667, 0.1667, 0.1233], ["C", 0.8333, 0.5, 0.1233], ["C", 0.0, 0.8333, 0.1233], ["C", 0.0, 0.3333, 0.1233], ["Si", 0.1667, 0.6667, 0.1643], ["Si", 0.3333, 0.0, 0.1643], ["Si", 0.1667, 0.1667, 0.1643], ["Si", 0.3333, 0.5, 0.1643], ["Si", 0.5, 0.8333, 0.1643], ["Si", 0.5, 0.3333, 0.1643], ["Si", 0.6667, 0.6667, 0.1643], ["Si", 0.8333, 0.0, 0.1643], ["Si", 0.6667, 0.1667, 0.1643], ["Si", 0.8333, 0.5, 0.1643], ["Si", 0.0, 0.8333, 0.1643], ["Si", 0.0, 0.3333, 0.1643], ["C", 1.0, 0.5, 0.1779], ["C", 0.1667, 0.8333, 0.1779], ["C", 0.0, 0.0, 0.1779], ["C", 0.1667, 0.3333, 0.1779], ["C", 0.3333, 0.6667, 0.1779], ["C", 0.3333, 0.1667, 0.1779], ["C", 0.5, 0.5, 0.1779], ["C", 0.6667, 0.8333, 0.1779], ["C", 0.5, 1.0, 0.1779], ["C", 0.6667, 0.3333, 0.1779], ["C", 0.8333, 0.6667, 0.1779], ["C", 0.8333, 0.1667, 0.1779], ["Si", 1.0, 0.5, 0.2191], ["Si", 0.1667, 0.8333, 0.2191], ["Si", 0.0, 0.0, 0.2191], ["Si", 0.1667, 0.3333, 0.2191], ["Si", 0.3333, 0.6667, 0.2191], ["Si", 0.3333, 0.1667, 0.2191], ["Si", 0.5, 0.5, 0.2191], ["Si", 0.6667, 0.8333, 0.2191], ["Si", 0.5, 1.0, 0.2191], ["Si", 0.6667, 0.3333, 0.2191], ["Si", 0.8333, 0.6667, 0.2191], ["Si", 0.8333, 0.1667, 0.2191], ["C", 0.1667, 0.6667, 0.2328], ["C", 0.3333, 0.0, 0.2328], ["C", 0.1667, 0.1667, 0.2328], ["C", 0.3333, 0.5, 0.2328], ["C", 0.5, 0.8333, 0.2328], ["C", 0.5, 0.3333, 0.2328], ["C", 0.6667, 0.6667, 0.2328], ["C", 0.8333, 0.0, 0.2328], ["C", 0.6667, 0.1667, 0.2328], ["C", 0.8333, 0.5, 0.2328], ["C", 0.0, 0.8333, 0.2328], ["C", 0.0, 0.3333, 0.2328], ["H", 0.1667, 0.6667, 0.2561], ["H", 0.3333, 0.0, 0.2561], ["H", 0.1667, 0.1667, 0.2561], ["H", 0.3333, 0.5, 0.2561], ["H", 0.5, 0.8333, 0.2561], ["H", 0.5, 0.3333, 0.2561], ["H", 0.6667, 0.6667, 0.2561], ["H", 0.8333, 0.0, 0.2561], ["H", 0.6667, 0.1667, 0.2561], ["H", 0.8333, 0.5, 0.2561], ["H", 0.0, 0.8333, 0.2561], ["H", 0.0, 0.3333, 0.2561], ["O", 0.3373, 0.6767, 0.632], ["Sc", 0.2359, 0.5534, 0.7563], ["O", 0.4942, 0.9939, 0.6311], ["Sc", 0.4703, 0.8341, 0.6629], ["O", 0.6911, 0.6873, 0.7374], ["Sc", 0.8048, 0.4979, 0.6552], ["O", 0.0962, 0.7098, 0.8068], ["O", 0.8005, 0.3476, 0.6835], ["O", 0.6631, 0.8309, 0.9643], ["O", 0.2438, 0.3221, 0.7891], ["O", 0.5683, 0.87, 0.7461], ["O", 0.9429, 0.6088, 0.7215], ["Sc", 0.1207, 0.99, 0.7456], ["O", 0.4158, 0.761, 0.8616], ["O", 0.9897, 0.0111, 0.6327], ["O", 0.45, 0.8413, 0.9212], ["Sc", 0.5454, 0.4397, 0.8829], ["Sc", 0.316, 0.5032, 0.6605], ["O", 0.8739, 0.2838, 0.8229], ["O", 0.6485, 0.0151, 0.6795], ["O", 0.3313, 0.662, 0.9664], ["Sc", 0.1627, 0.7314, 0.7025], ["N", 0.3079, 0.1012, 0.7671], ["O", 0.5234, 0.0864, 0.8804], ["O", 0.8171, 0.1077, 0.7769], ["Sc", 0.8392, 0.4911, 0.9354], ["O", 0.7508, 0.5292, 0.8973], ["O", 0.0324, 0.1143, 0.7426], ["Nd", 0.045, 0.0753, 0.8692], ["O", 0.2255, 0.034, 0.8424], ["O", 0.5334, 0.3507, 0.728], ["N", 0.7113, 0.5614, 0.6859], ["O", 0.6546, 0.3328, 0.6314], ["Sc", 0.4001, 0.3243, 0.7633], ["Nd", 0.4538, 0.9975, 0.7611], ["Sc", 0.008, 0.641, 0.7658], ["N", 0.1949, 0.858, 0.9609], ["O", 0.8607, 0.3287, 0.9159], ["Sc", 0.8553, 0.7417, 0.7112], ["O", 0.1941, 0.5433, 0.9107], ["Nd", 0.5389, 0.1544, 0.669], ["Sc", 0.4984, 0.6869, 0.9413], ["O", 0.8242, 0.6696, 0.6305], ["O", 0.7678, 0.0354, 0.865], ["O", 0.1628, 0.3369, 0.9642], ["O", 0.9804, 0.501, 0.6324], ["Sc", 0.5603, 0.7006, 0.7674], ["O", 0.1903, 0.4585, 0.844], ["Sc", 0.3253, 0.33, 0.9354], ["Sc", 0.9393, 0.6911, 0.879], ["Sc", 0.7783, 0.0292, 0.8187], ["O", 0.4939, 0.6671, 0.6805], ["O", 0.8456, 0.6633, 0.9632], ["Sc", 0.8112, 0.2961, 0.7807], ["O", 0.1408, 0.2605, 0.9061], ["O", 0.4962, 0.521, 0.6319], ["O", 0.9321, 0.5337, 0.8518], ["Nd", 0.1561, 0.1254, 0.6731], ["O", 0.8125, 0.8665, 0.6833], ["O", 0.969, 0.1775, 0.6823], ["N", 0.0322, 0.4321, 0.7745], ["O", 0.012, 0.5025, 0.9632], ["Sc", 0.5622, 0.9274, 0.8837], ["O", 0.992, 0.9955, 0.9644], ["O", 0.9135, 0.7868, 0.8418], ["O", 0.1559, 0.5366, 0.6836], ["O", 0.6598, 0.8454, 0.6309], ["O", 0.3284, 0.1529, 0.6345], ["Sc", 0.7435, 0.4124, 0.7237], ["O", 0.2168, 0.7319, 0.7434], ["Sc", 0.5153, 0.5139, 0.7095], ["O", 0.5928, 0.338, 0.8462], ["O", 0.4566, 0.5403, 0.9092], ["Sc", 0.4417, 0.1186, 0.841], ["Nd", 0.4584, 0.1044, 0.9346], ["O", 0.7949, 0.4811, 0.7756], ["Sc", 0.0544, 0.359, 0.9285], ["N", 0.3537, 0.6457, 0.7921], ["Nd", 0.7285, 0.5689, 0.8177], ["Sc", 0.0751, 0.8911, 0.8131], ["Sc", 0.0374, 0.2034, 0.7815], ["Sc", 0.3239, 0.5567, 0.8777], ["O", 0.9964, 0.8924, 0.8995], ["O", 0.5303, 0.4985, 0.7907], ["O", 0.3496, 0.893, 0.6853], ["Sc", 0.8171, 0.0206, 0.656], ["O", 0.9846, 0.0623, 0.8165], ["O", 0.1562, 0.3462, 0.6336], ["N", 0.3381, 0.1847, 0.9621], ["O", 0.0908, 0.8958, 0.7051], ["O", 0.8385, 0.1896, 0.6312], ["Sc", 0.9865, 0.3578, 0.6647], ["Nd", 0.7808, 0.2938, 0.8675], ["Sc", 0.3558, 0.4813, 0.8156], ["O", 0.4787, 0.5255, 0.852], ["O", 0.4844, 0.5068, 0.9645], ["Sc", 0.2145, 0.7078, 0.9359], ["O", 0.6738, 0.3303, 0.9629], ["N", 0.5257, 0.0279, 0.8126], ["Sc", 0.459, 0.8119, 0.8196], ["O", 0.3315, 0.3571, 0.6852], ["O", 0.9878, 0.8245, 0.7707], ["O", 0.427, 0.2654, 0.9062], ["O", 0.3905, 0.5102, 0.7424], ["Nd", 0.7819, 0.0404, 0.7264], ["Sc", 0.6711, 0.6873, 0.6572], ["Sc", 0.0613, 0.5085, 0.8211], ["O", 0.6953, 0.2139, 0.7411], ["O", 0.0227, 0.6716, 0.9175], ["O", 0.6461, 0.8178, 0.8078], ["Sc", 0.0117, 0.8476, 0.941]]}, "structure_after_r2scan": {"lattice_angstrom": [[9.228, 5.328, 0.0], [-9.228, 5.328, 0.0], [0.0, 0.0, 45.972]], "sites_fractional": [["Si", 0.9938, 0.4983, 0.5968], ["Si", 0.166, 0.8344, 0.5892], ["Si", 0.9987, 0.0051, 0.5972], ["Si", 0.163, 0.3352, 0.5971], ["Si", 0.335, 0.6676, 0.5966], ["Si", 0.3289, 0.1648, 0.5995], ["Si", 0.4977, 0.5012, 0.5969], ["Si", 0.6647, 0.8352, 0.5955], ["Si", 0.5002, 0.9982, 0.5965], ["Si", 0.6591, 0.3298, 0.5963], ["Si", 0.8291, 0.6655, 0.5952], ["Si", 0.8327, 0.1716, 0.5961], ["C", 0.1644, 0.6656, 0.5833], ["C", 0.3335, 0.0014, 0.583], ["C", 0.166, 0.1686, 0.5836], ["C", 0.3307, 0.5, 0.5826], ["C", 0.4982, 0.8332, 0.5819], ["C", 0.4944, 0.3316, 0.5835], ["C", 0.6648, 0.6681, 0.5821], ["C", 0.8321, 0.0024, 0.5825], ["C", 0.6638, 0.1664, 0.5825], ["C", 0.8288, 0.4985, 0.5824], ["C", 0.9984, 0.8354, 0.583], ["C", 0.999, 0.3362, 0.5823], ["Si", 0.1663, 0.6657, 0.541], ["Si", 0.3341, 0.0011, 0.5411], ["Si", 0.1671, 0.1678, 0.5423], ["Si", 0.3331, 0.4997, 0.5418], ["Si", 0.5001, 0.8331, 0.5414], ["Si", 0.4982, 0.3328, 0.5422], ["Si", 0.6657, 0.6663, 0.5414], ["Si", 0.8333, 0.0009, 0.5417], ["Si", 0.6664, 0.1664, 0.5416], ["Si", 0.8317, 0.4987, 0.5416], ["Si", 0.9994, 0.834, 0.5409], ["Si", 0.9996, 0.3336, 0.5416], ["C", 0.1667, 0.5, 0.5278], ["C", 0.3333, 0.8333, 0.5278], ["C", 0.1667, 1.0, 0.5278], ["C", 0.3333, 0.3333, 0.5278], ["C", 0.5, 0.6667, 0.5278], ["C", 0.5, 0.1667, 0.5278], ["C", 0.6667, 0.5, 0.5278], ["C", 0.8333, 0.8333, 0.5278], ["C", 0.6667, 1.0, 0.5278], ["C", 0.8333, 0.3333, 0.5278], ["C", 0.0, 0.6667, 0.5278], ["C", 0.0, 0.1667, 0.5278], ["Si", 0.1667, 0.5, 0.4866], ["Si", 0.3333, 0.8333, 0.4866], ["Si", 0.1667, 1.0, 0.4866], ["Si", 0.3333, 0.3333, 0.4866], ["Si", 0.5, 0.6667, 0.4866], ["Si", 0.5, 0.1667, 0.4866], ["Si", 0.6667, 0.5, 0.4866], ["Si", 0.8333, 0.8333, 0.4866], ["Si", 0.6667, 1.0, 0.4866], ["Si", 0.8333, 0.3333, 0.4866], ["Si", 0.0, 0.6667, 0.4866], ["Si", 0.0, 0.1667, 0.4866], ["C", 0.1667, 0.6667, 0.4729], ["C", 0.3333, 0.0, 0.4729], ["C", 0.1667, 0.1667, 0.4729], ["C", 0.3333, 0.5, 0.4729], ["C", 0.5, 0.8333, 0.4729], ["C", 0.5, 0.3333, 0.4729], ["C", 0.6667, 0.6667, 0.4729], ["C", 0.8333, 0.0, 0.4729], ["C", 0.6667, 0.1667, 0.4729], ["C", 0.8333, 0.5, 0.4729], ["C", 0.0, 0.8333, 0.4729], ["C", 0.0, 0.3333, 0.4729], ["Si", 0.1667, 0.6667, 0.4318], ["Si", 0.3333, 0.0, 0.4318], ["Si", 0.1667, 0.1667, 0.4318], ["Si", 0.3333, 0.5, 0.4318], ["Si", 0.5, 0.8333, 0.4318], ["Si", 0.5, 0.3333, 0.4318], ["Si", 0.6667, 0.6667, 0.4318], ["Si", 0.8333, 0.0, 0.4318], ["Si", 0.6667, 0.1667, 0.4318], ["Si", 0.8333, 0.5, 0.4318], ["Si", 0.0, 0.8333, 0.4318], ["Si", 0.0, 0.3333, 0.4318], ["C", 1.0, 0.5, 0.4182], ["C", 0.1667, 0.8333, 0.4182], ["C", 0.0, 0.0, 0.4182], ["C", 0.1667, 0.3333, 0.4182], ["C", 0.3333, 0.6667, 0.4182], ["C", 0.3333, 0.1667, 0.4182], ["C", 0.5, 0.5, 0.4182], ["C", 0.6667, 0.8333, 0.4182], ["C", 0.5, 1.0, 0.4182], ["C", 0.6667, 0.3333, 0.4182], ["C", 0.8333, 0.6667, 0.4182], ["C", 0.8333, 0.1667, 0.4182], ["Si", 1.0, 0.5, 0.377], ["Si", 0.1667, 0.8333, 0.377], ["Si", 0.0, 0.0, 0.377], ["Si", 0.1667, 0.3333, 0.377], ["Si", 0.3333, 0.6667, 0.377], ["Si", 0.3333, 0.1667, 0.377], ["Si", 0.5, 0.5, 0.377], ["Si", 0.6667, 0.8333, 0.377], ["Si", 0.5, 1.0, 0.377], ["Si", 0.6667, 0.3333, 0.377], ["Si", 0.8333, 0.6667, 0.377], ["Si", 0.8333, 0.1667, 0.377], ["C", 0.1667, 0.6667, 0.3633], ["C", 0.3333, 0.0, 0.3633], ["C", 0.1667, 0.1667, 0.3633], ["C", 0.3333, 0.5, 0.3633], ["C", 0.5, 0.8333, 0.3633], ["C", 0.5, 0.3333, 0.3633], ["C", 0.6667, 0.6667, 0.3633], ["C", 0.8333, 0.0, 0.3633], ["C", 0.6667, 0.1667, 0.3633], ["C", 0.8333, 0.5, 0.3633], ["C", 0.0, 0.8333, 0.3633], ["C", 0.0, 0.3333, 0.3633], ["H", 0.1667, 0.6667, 0.34], ["H", 0.3333, 0.0, 0.34], ["H", 0.1667, 0.1667, 0.34], ["H", 0.3333, 0.5, 0.34], ["H", 0.5, 0.8333, 0.34], ["H", 0.5, 0.3333, 0.34], ["H", 0.6667, 0.6667, 0.34], ["H", 0.8333, 0.0, 0.34], ["H", 0.6667, 0.1667, 0.34], ["H", 0.8333, 0.5, 0.34], ["H", 0.0, 0.8333, 0.34], ["H", 0.0, 0.3333, 0.34], ["Si", 0.0042, 0.5012, 0.9986], ["Si", 0.1734, 0.8366, 0.9976], ["Si", 0.0047, 0.9992, 0.9983], ["Si", 0.1707, 0.3305, 0.9991], ["Si", 0.3309, 0.6623, 0.0011], ["Si", 0.3369, 0.1707, 0.9975], ["Si", 0.4998, 0.5006, 0.9991], ["Si", 0.6679, 0.8301, 0.9982], ["Si", 0.4973, 0.9948, 0.008], ["Si", 0.6683, 0.3356, 0.9976], ["Si", 0.838, 0.666, 0.9981], ["Si", 0.837, 0.1649, 0.0071], ["C", 0.1674, 0.6668, 0.0135], ["C", 0.3355, 0.0026, 0.014], ["C", 0.1683, 0.1653, 0.0133], ["C", 0.3331, 0.4979, 0.0143], ["C", 0.5016, 0.8303, 0.014], ["C", 0.5041, 0.3355, 0.0128], ["C", 0.67, 0.6665, 0.0126], ["C", 0.8342, 0.9973, 0.0129], ["C", 0.6676, 0.1658, 0.0128], ["C", 0.8355, 0.498, 0.0125], ["C", 0.0033, 0.8327, 0.0129], ["C", 0.0028, 0.3332, 0.0131], ["Si", 0.1655, 0.6666, 0.0542], ["Si", 0.3324, 0.0002, 0.0552], ["Si", 0.1677, 0.1666, 0.054], ["Si", 0.333, 0.4987, 0.0546], ["Si", 0.4997, 0.8316, 0.0555], ["Si", 0.501, 0.3348, 0.0538], ["Si", 0.6676, 0.6663, 0.0538], ["Si", 0.834, 0.9987, 0.055], ["Si", 0.6665, 0.1674, 0.056], ["Si", 0.8334, 0.5006, 0.0538], ["Si", 0.0009, 0.8328, 0.0537], ["Si", 0.0015, 0.3339, 0.0551], ["C", 0.1667, 0.5, 0.0683], ["C", 0.3333, 0.8333, 0.0683], ["C", 0.1667, 1.0, 0.0683], ["C", 0.3333, 0.3333, 0.0683], ["C", 0.5, 0.6667, 0.0683], ["C", 0.5, 0.1667, 0.0683], ["C", 0.6667, 0.5, 0.0683], ["C", 0.8333, 0.8333, 0.0683], ["C", 0.6667, 1.0, 0.0683], ["C", 0.8333, 0.3333, 0.0683], ["C", 0.0, 0.6667, 0.0683], ["C", 0.0, 0.1667, 0.0683], ["Si", 0.1667, 0.5, 0.1095], ["Si", 0.3333, 0.8333, 0.1095], ["Si", 0.1667, 1.0, 0.1095], ["Si", 0.3333, 0.3333, 0.1095], ["Si", 0.5, 0.6667, 0.1095], ["Si", 0.5, 0.1667, 0.1095], ["Si", 0.6667, 0.5, 0.1095], ["Si", 0.8333, 0.8333, 0.1095], ["Si", 0.6667, 1.0, 0.1095], ["Si", 0.8333, 0.3333, 0.1095], ["Si", 0.0, 0.6667, 0.1095], ["Si", 0.0, 0.1667, 0.1095], ["C", 0.1667, 0.6667, 0.1233], ["C", 0.3333, 0.0, 0.1233], ["C", 0.1667, 0.1667, 0.1233], ["C", 0.3333, 0.5, 0.1233], ["C", 0.5, 0.8333, 0.1233], ["C", 0.5, 0.3333, 0.1233], ["C", 0.6667, 0.6667, 0.1233], ["C", 0.8333, 0.0, 0.1233], ["C", 0.6667, 0.1667, 0.1233], ["C", 0.8333, 0.5, 0.1233], ["C", 0.0, 0.8333, 0.1233], ["C", 0.0, 0.3333, 0.1233], ["Si", 0.1667, 0.6667, 0.1643], ["Si", 0.3333, 0.0, 0.1643], ["Si", 0.1667, 0.1667, 0.1643], ["Si", 0.3333, 0.5, 0.1643], ["Si", 0.5, 0.8333, 0.1643], ["Si", 0.5, 0.3333, 0.1643], ["Si", 0.6667, 0.6667, 0.1643], ["Si", 0.8333, 0.0, 0.1643], ["Si", 0.6667, 0.1667, 0.1643], ["Si", 0.8333, 0.5, 0.1643], ["Si", 0.0, 0.8333, 0.1643], ["Si", 0.0, 0.3333, 0.1643], ["C", 1.0, 0.5, 0.1779], ["C", 0.1667, 0.8333, 0.1779], ["C", 0.0, 0.0, 0.1779], ["C", 0.1667, 0.3333, 0.1779], ["C", 0.3333, 0.6667, 0.1779], ["C", 0.3333, 0.1667, 0.1779], ["C", 0.5, 0.5, 0.1779], ["C", 0.6667, 0.8333, 0.1779], ["C", 0.5, 1.0, 0.1779], ["C", 0.6667, 0.3333, 0.1779], ["C", 0.8333, 0.6667, 0.1779], ["C", 0.8333, 0.1667, 0.1779], ["Si", 1.0, 0.5, 0.2191], ["Si", 0.1667, 0.8333, 0.2191], ["Si", 0.0, 0.0, 0.2191], ["Si", 0.1667, 0.3333, 0.2191], ["Si", 0.3333, 0.6667, 0.2191], ["Si", 0.3333, 0.1667, 0.2191], ["Si", 0.5, 0.5, 0.2191], ["Si", 0.6667, 0.8333, 0.2191], ["Si", 0.5, 1.0, 0.2191], ["Si", 0.6667, 0.3333, 0.2191], ["Si", 0.8333, 0.6667, 0.2191], ["Si", 0.8333, 0.1667, 0.2191], ["C", 0.1667, 0.6667, 0.2328], ["C", 0.3333, 0.0, 0.2328], ["C", 0.1667, 0.1667, 0.2328], ["C", 0.3333, 0.5, 0.2328], ["C", 0.5, 0.8333, 0.2328], ["C", 0.5, 0.3333, 0.2328], ["C", 0.6667, 0.6667, 0.2328], ["C", 0.8333, 0.0, 0.2328], ["C", 0.6667, 0.1667, 0.2328], ["C", 0.8333, 0.5, 0.2328], ["C", 0.0, 0.8333, 0.2328], ["C", 0.0, 0.3333, 0.2328], ["H", 0.1667, 0.6667, 0.2561], ["H", 0.3333, 0.0, 0.2561], ["H", 0.1667, 0.1667, 0.2561], ["H", 0.3333, 0.5, 0.2561], ["H", 0.5, 0.8333, 0.2561], ["H", 0.5, 0.3333, 0.2561], ["H", 0.6667, 0.6667, 0.2561], ["H", 0.8333, 0.0, 0.2561], ["H", 0.6667, 0.1667, 0.2561], ["H", 0.8333, 0.5, 0.2561], ["H", 0.0, 0.8333, 0.2561], ["H", 0.0, 0.3333, 0.2561], ["O", 0.34, 0.67, 0.6317], ["Sc", 0.2609, 0.5168, 0.7583], ["O", 0.5, 0.9912, 0.6316], ["Sc", 0.4765, 0.825, 0.6624], ["O", 0.7625, 0.7712, 0.7405], ["Sc", 0.8071, 0.4912, 0.6546], ["O", 0.1454, 0.7102, 0.8059], ["O", 0.8053, 0.3402, 0.6814], ["O", 0.6556, 0.8255, 0.9635], ["O", 0.2612, 0.3234, 0.7777], ["O", 0.5683, 0.8653, 0.7525], ["O", 0.9621, 0.6044, 0.7218], ["Sc", 0.1434, 0.9782, 0.7469], ["O", 0.437, 0.726, 0.8705], ["O", 0.9929, 0.0066, 0.6323], ["O", 0.4611, 0.8663, 0.9225], ["Sc", 0.5606, 0.4302, 0.8816], ["Sc", 0.3197, 0.4938, 0.6593], ["O", 0.8775, 0.2678, 0.8232], ["O", 0.655, 0.0032, 0.681], ["O", 0.3371, 0.6663, 0.9661], ["Sc", 0.1778, 0.7121, 0.7032], ["N", 0.3312, 0.072, 0.7716], ["O", 0.5488, 0.1004, 0.8829], ["O", 0.8289, 0.0921, 0.7786], ["Sc", 0.8515, 0.4882, 0.9348], ["O", 0.765, 0.5196, 0.8962], ["O", 0.0402, 0.0886, 0.7437], ["Nd", 0.059, 0.0743, 0.8687], ["O", 0.2435, 0.0259, 0.8448], ["O", 0.5441, 0.3218, 0.7242], ["N", 0.7213, 0.5597, 0.6871], ["O", 0.6524, 0.3248, 0.6319], ["Sc", 0.4297, 0.2947, 0.7626], ["Nd", 0.3984, 0.8861, 0.7774], ["Sc", 0.0316, 0.624, 0.7662], ["N", 0.1974, 0.8555, 0.9615], ["O", 0.8793, 0.3316, 0.9153], ["Sc", 0.8785, 0.7468, 0.7111], ["O", 0.2287, 0.5531, 0.9144], ["Nd", 0.5534, 0.1438, 0.671], ["Sc", 0.4939, 0.6807, 0.9386], ["O", 0.8266, 0.6647, 0.6305], ["O", 0.7907, 0.0336, 0.8672], ["O", 0.1689, 0.3302, 0.9638], ["O", 0.9836, 0.4978, 0.6323], ["Sc", 0.5936, 0.7036, 0.7669], ["O", 0.1987, 0.4193, 0.8426], ["Sc", 0.3395, 0.3278, 0.9351], ["Sc", 0.9545, 0.6826, 0.8779], ["Sc", 0.788, 0.0177, 0.8202], ["O", 0.4979, 0.6538, 0.6801], ["O", 0.8504, 0.6595, 0.9627], ["Sc", 0.8333, 0.2872, 0.7795], ["O", 0.1669, 0.2814, 0.9028], ["O", 0.5005, 0.5155, 0.632], ["O", 0.9577, 0.5265, 0.8521], ["Nd", 0.1511, 0.1024, 0.6729], ["O", 0.832, 0.8641, 0.6819], ["O", 0.9784, 0.1721, 0.682], ["N", 0.0529, 0.4183, 0.7765], ["O", 0.0128, 0.4928, 0.9634], ["Sc", 0.5739, 0.9307, 0.8811], ["O", 0.9915, 0.989, 0.9638], ["O", 0.9329, 0.7683, 0.8402], ["O", 0.1637, 0.5278, 0.6825], ["O", 0.6637, 0.8408, 0.6313], ["O", 0.3205, 0.1426, 0.6345], ["Sc", 0.7664, 0.4044, 0.7222], ["O", 0.2326, 0.695, 0.7441], ["Sc", 0.5082, 0.4763, 0.7055], ["O", 0.611, 0.3276, 0.846], ["O", 0.473, 0.5265, 0.9091], ["Sc", 0.4575, 0.1013, 0.8435], ["Nd", 0.4806, 0.1117, 0.9331], ["O", 0.8189, 0.4755, 0.777], ["Sc", 0.0713, 0.3665, 0.9289], ["N", 0.3784, 0.624, 0.7949], ["Nd", 0.7433, 0.5527, 0.8173], ["Sc", 0.0994, 0.8789, 0.8139], ["Sc", 0.0486, 0.1842, 0.7816], ["Sc", 0.3195, 0.5117, 0.8792], ["O", 0.0028, 0.8857, 0.8984], ["O", 0.5392, 0.4533, 0.7916], ["O", 0.3539, 0.878, 0.6844], ["Sc", 0.8238, 0.0169, 0.6569], ["O", 0.007, 0.0609, 0.8184], ["O", 0.1566, 0.3429, 0.6327], ["N", 0.3472, 0.1786, 0.9616], ["O", 0.1096, 0.8953, 0.7053], ["O", 0.8401, 0.1832, 0.6314], ["Sc", 0.9918, 0.3493, 0.664], ["Nd", 0.7961, 0.2889, 0.8672], ["Sc", 0.3622, 0.439, 0.8137], ["O", 0.4909, 0.5163, 0.85], ["O", 0.4852, 0.5066, 0.9641], ["Sc", 0.2364, 0.7261, 0.9343], ["O", 0.6783, 0.3217, 0.9623], ["N", 0.5368, 0.9634, 0.8272], ["Sc", 0.5018, 0.7477, 0.8288], ["O", 0.3267, 0.3391, 0.6841], ["O", 0.0224, 0.8124, 0.7718], ["O", 0.4344, 0.2577, 0.9053], ["O", 0.4456, 0.5252, 0.7413], ["Nd", 0.7848, 0.0151, 0.7291], ["Sc", 0.6799, 0.6853, 0.6582], ["Sc", 0.0808, 0.4918, 0.8215], ["O", 0.7599, 0.2304, 0.7379], ["O", 0.0362, 0.6697, 0.9174], ["O", 0.6868, 0.7916, 0.8094], ["Sc", 0.0157, 0.8436, 0.94]]}, "definitions": "The barrier for holes is the channel's valence edge less the insulator's, and that for electrons is the insulator's conduction edge less the channel's. By our own rule, the glass's valence edge passes over one filled level for every 20 anions, which in oxides usually puts it 0.2 to 0.7 eV under the highest, and with nitrogen can put it further. Its conduction edge passes over up to as many empty levels that are spread over fewer than ten atoms.", "run_times": ["r²SCAN and HSE06 on the channel's crystal in our DFT code (8 atoms): 8 s on 16 vCPUs (Intel Xeon).", "melt, quench and vibrations of the glass with PET-MAD, 6 runs (107 atoms): 1,344 to 2,649 s each on 4 vCPUs (AMD EPYC, Intel Xeon).", "r²SCAN relaxation of the glass in our DFT code, 6 runs (107 atoms): 160 to 1,058 s each on 16 vCPUs (AMD EPYC, Intel Xeon).", "levels of the glass in our DFT code, once with HSE06 and twice with dielectric-dependent PBE0, 6 runs (107 atoms): 272 to 706 s each on 16 vCPUs (AMD EPYC, Intel Xeon).", "melt and quench of the insulator on the channel with PET-MAD, 10 runs (279 atoms): 768 to 2,705 s each on 16 vCPUs (AMD EPYC, Intel Xeon).", "r²SCAN relaxation of the stack in our DFT code, 10 runs (375 atoms): 224 to 622 s each on 16 vCPUs (AMD EPYC, Intel Xeon)."]}